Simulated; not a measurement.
{"formula": "Ba2ZnO3", "space_group": "C2/c", "property": "Raman spectrum", "method": {"name": "harmonic modes at Γ, from force constants, Born charges and Raman tensors by perturbation theory in r²SCAN, with Placzek's formula for a powder's areas at 532 nm and 300 K, off resonance", "program": "The DFT code, with our own scripts for the modes, their symmetries and their areas", "known_error": "In our tests on 40 insulators, half of 110 measured Raman lines were met within 1.4%, and nine in ten within 7%; the line of largest area was the one that is measured strongest in 8 of 10 crystals (whose spectra we took from memory), and no efficiency was set against a measured one."}, "notes": ["Strongest means of largest area. Widths aren't calculated, and a narrow line may stand taller.", "Only a few kinds of bond are examined in naming a mode's motion, so it may also stretch others.", "The remaining notes are on the crystal's structure and ground state.", "The gap in r²SCAN is typically 20 to 30% too narrow, by our tests."], "caution": "Some of these results are doubtful; see the notes after them.", "structure": {"cell": {"a": 5.849, "b": 11.374, "c": 12.585, "beta": 93.29}, "sites": [["Ba", "8f", 0.2336, 0.2051, 0.3474], ["Ba", "8f", 0.2409, 0.1037, 0.925], ["Zn", "8f", 0.2294, 0.4983, 0.8362], ["O", "4e", 0, 0.003, 0.25], ["O", "4e", 0, 0.4063, 0.25], ["O", "8f", 0.1818, 0.3297, 0.8669], ["O", "8f", 0.2271, 0.0985, 0.5352]], "relaxed_in": "r²SCAN", "starting_structure": "a measured one from the Crystallography Open Database"}, "values": {"lines_allowed_by_symmetry": 36, "strongest_line_cm-1": 257, "strongest_line_percent_of_area": 9, "strongest_line_efficiency_1e-9_per_cm_per_sr": 30, "total_efficiency_1e-9_per_cm_per_sr": 330, "lines": [{"frequency_cm-1": 54, "symmetry": "Bg", "area_percent_of_strongest": 2, "kinetic_energy_and_motion": "Ba 74%, Zn 18%"}, {"frequency_cm-1": 71, "symmetry": "Ag", "area_percent_of_strongest": 46, "kinetic_energy_and_motion": "Ba 76%, Zn 17%"}, {"frequency_cm-1": 82, "symmetry": "Ag", "area_percent_of_strongest": 42, "kinetic_energy_and_motion": "Ba 90%"}, {"frequency_cm-1": 84, "symmetry": "Bg", "area_percent_of_strongest": 8, "kinetic_energy_and_motion": "Ba 87%"}, {"frequency_cm-1": 86, "symmetry": "Bg", "area_percent_of_strongest": 65, "kinetic_energy_and_motion": "Ba 94%"}, {"frequency_cm-1": 87, "symmetry": "Ag", "area_percent_of_strongest": 37, "kinetic_energy_and_motion": "Ba 85%"}, {"frequency_cm-1": 101, "symmetry": "Bg", "area_percent_of_strongest": 13, "kinetic_energy_and_motion": "Ba 97%"}, {"frequency_cm-1": 107, "symmetry": "Ag", "area_percent_of_strongest": 15, "kinetic_energy_and_motion": "Ba 94%"}, {"frequency_cm-1": 109, "symmetry": "Bg", "area_percent_of_strongest": 6, "kinetic_energy_and_motion": "Ba 76%, Zn 20%"}, {"frequency_cm-1": 119, "symmetry": "Bg", "area_percent_of_strongest": 14, "kinetic_energy_and_motion": "Zn 41%, Ba 33%, O 26%"}, {"frequency_cm-1": 121, "symmetry": "Bg", "area_percent_of_strongest": 37, "kinetic_energy_and_motion": "Ba 75%, Zn 16%"}, {"frequency_cm-1": 126, "symmetry": "Ag", "area_percent_of_strongest": 40, "kinetic_energy_and_motion": "Ba 83%"}, {"frequency_cm-1": 130, "symmetry": "Ag", "area_percent_of_strongest": 30, "kinetic_energy_and_motion": "Ba 79%"}, {"frequency_cm-1": 141, "symmetry": "Ag", "area_percent_of_strongest": 16, "kinetic_energy_and_motion": "Ba 47%, O 35%, Zn 18%"}, {"frequency_cm-1": 153, "symmetry": "Bg", "area_percent_of_strongest": 3, "kinetic_energy_and_motion": "Zn 55%, Ba 30%, O 15%"}, {"frequency_cm-1": 163, "symmetry": "Ag", "area_percent_of_strongest": 63, "kinetic_energy_and_motion": "O 63%, Zn 26%"}, {"frequency_cm-1": 165, "symmetry": "Bg", "area_percent_of_strongest": 12, "kinetic_energy_and_motion": "O 52%, Zn 31%, Ba 17%"}, {"frequency_cm-1": 173, "symmetry": "Ag", "area_percent_of_strongest": 91, "kinetic_energy_and_motion": "O 43%, Zn 41%, Ba 16%"}, {"frequency_cm-1": 174, "symmetry": "Bg", "area_percent_of_strongest": 28, "kinetic_energy_and_motion": "O 47%, Zn 44%"}, {"frequency_cm-1": 196, "symmetry": "Bg", "area_percent_of_strongest": 43, "kinetic_energy_and_motion": "O 92%"}, {"frequency_cm-1": 204, "symmetry": "Ag", "area_percent_of_strongest": 31, "kinetic_energy_and_motion": "Zn 48%, O 44%"}, {"frequency_cm-1": 222, "symmetry": "Ag", "area_percent_of_strongest": 22, "kinetic_energy_and_motion": "O 51%, Zn 44%"}, {"frequency_cm-1": 236, "symmetry": "Bg", "area_percent_of_strongest": 10, "kinetic_energy_and_motion": "O 84%, Zn 16%"}, {"frequency_cm-1": 257, "symmetry": "Ag", "area_percent_of_strongest": 100, "kinetic_energy_and_motion": "O 79%, Zn 18%"}, {"frequency_cm-1": 258, "symmetry": "Bg", "area_percent_of_strongest": 20, "kinetic_energy_and_motion": "O 98%"}, {"frequency_cm-1": 270, "symmetry": "Ag", "area_percent_of_strongest": 15, "kinetic_energy_and_motion": "O 85%"}, {"frequency_cm-1": 298, "symmetry": "Bg", "area_percent_of_strongest": 7, "kinetic_energy_and_motion": "O 95%"}, {"frequency_cm-1": 327, "symmetry": "Ag", "area_percent_of_strongest": 36, "kinetic_energy_and_motion": "O 89%"}, {"frequency_cm-1": 340, "symmetry": "Ag", "area_percent_of_strongest": 24, "kinetic_energy_and_motion": "O 82%, Zn 17%"}, {"frequency_cm-1": 374, "symmetry": "Bg", "area_percent_of_strongest": 7, "kinetic_energy_and_motion": "O 94%"}, {"frequency_cm-1": 409, "symmetry": "Bg", "area_percent_of_strongest": 50, "kinetic_energy_and_motion": "O 90%; stretches Zn–O"}, {"frequency_cm-1": 418, "symmetry": "Ag", "area_percent_of_strongest": 74, "kinetic_energy_and_motion": "O 90%; stretches Zn–O"}, {"frequency_cm-1": 457, "symmetry": "Bg", "area_percent_of_strongest": 25, "kinetic_energy_and_motion": "O 92%; stretches Zn–O"}, {"frequency_cm-1": 475, "symmetry": "Bg", "area_percent_of_strongest": 5, "kinetic_energy_and_motion": "O 92%; stretches Zn–O"}, {"frequency_cm-1": 477, "symmetry": "Ag", "area_percent_of_strongest": 46, "kinetic_energy_and_motion": "O 97%; stretches Zn–O"}, {"frequency_cm-1": 607, "symmetry": "Bg", "area_percent_of_strongest": 2, "kinetic_energy_and_motion": "O 96%; stretches Zn–O"}], "optical_modes_by_where_symmetry_allows_them": {"Raman": "17Ag + 19Bg", "infrared": "16Au + 17Bu"}, "mean_electronic_permittivity": 4.02}, "ground_state": {"method": "r²SCAN", "program": "dft", "energy_above_hull_meV_per_atom": 0, "magnetic_order": "none"}, "notes_on_the_results": {"notes": ["The line at 173 cm⁻¹ is 91% as strong as the strongest, so a small error could make them change places.", "In the vibration at 257 cm⁻¹, with the largest move of an atom taken as 0.1 Å, the first-order changes of length include −0.02 to +0.02 Å for Zn–O (1.97 to 2.00 Å long, and changing most at 2.00) and −0.09 to +0.07 Å for Ba–O (2.65 to 3.12 Å long, and changing most at 2.65).", "A separate calculation of its harmonic spectrum, by frozen waves, found no imaginary mode at its own wavevectors."]}, "run_times": {"this_property": ["r²SCAN DFPT Γ-point phonons, permittivity and Born charges with their ground state (24 atoms, 24 k-points, further k-points of its own for the field's response): 72 s on 16 vCPUs (AMD EPYC).", "r²SCAN DFPT Raman tensors and χ⁽²⁾ with their ground state (24 atoms, 18 k-points, 32-point k-mesh for the density and further k-points of its own for the field's response): 4.5 min on 16 vCPUs (AMD EPYC).", "Together these used 91 vCPU-minutes."]}}